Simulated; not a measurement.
{"formula": "C8H5ClO3", "space_group": "P2_1/c", "property": "band gap", "method": {"name": "HSE06, without phonons or spin–orbit coupling, but for the values that name the coupling", "program": "dft", "known_error": ""}, "notes": ["Coordinates of k are in the reciprocal axes of the conventional cell."], "values": {"band_gap_eV": 3.25, "gap_type": "direct", "valence_top_at": "zone-boundary point k = (0.5, 0, 0)", "conduction_bottom_at": "zone-boundary point k = (0.5, 0, 0)", "least_direct_gap_eV": 3.25, "band_gap_with_spin_orbit_eV": 3.25}, "structure": {"cell": {"a": 7.425, "b": 3.757, "c": 25.222, "beta": 99.57}, "sites": [["C", "4e", 0.0264, 0.1033, 0.3754], ["C", "4e", 0.0409, 0.6987, 0.0781], ["C", "4e", 0.0842, 0.0954, 0.6646], ["C", "4e", 0.2085, 0.2193, 0.3675], ["C", "4e", 0.2153, 0.5994, 0.071], ["C", "4e", 0.2638, 0.188, 0.6577], ["C", "4e", 0.3272, 0.0925, 0.6104], ["C", "4e", 0.3796, 0.113, 0.1993], ["H", "4e", 0.0464, 0.1459, 0.952], ["H", "4e", 0.117, 0.1759, 0.232], ["H", "4e", 0.258, 0.1039, 0.3323], ["H", "4e", 0.4624, 0.1761, 0.6047], ["H", "4e", 0.5154, 0.0351, 0.1912], ["O", "4e", 0.0179, 0.1936, 0.7082], ["O", "4e", 0.3009, 0.0669, 0.8966], ["O", "4e", 0.3307, 0.0281, 0.242], ["Cl", "4e", 0.2948, 0.7274, 0.0132]], "relaxed_in": "r²SCAN+rVV10", "starting_structure": "a measured one from the Crystallography Open Database"}, "ground_state": {"method": "r²SCAN+rVV10", "program": "dft", "energy_above_hull_meV_per_atom": 283, "band_gap_eV": 2.44, "magnetic_order": "none"}, "notes_on_the_results": {"notes": ["Spin–orbit coupling doesn't change the gap in r²SCAN on this structure, and so is taken not to change HSE06's.", "The remaining notes are on the crystal's structure and ground state.", "Its volume ends 8% smaller than in the measured structure from which it began. The calculation leaves out thermal and zero-point expansion."]}, "run_times": {"this_property": ["HSE06 single point with band energies (68 atoms, 18 k-points, bands at 8 k-points): 67 s on 32 vCPUs (Intel Xeon).", "r²SCAN single point, 2 runs (68 atoms): 12 s (18 k-points) and 32 s (56 k-points) on 16 vCPUs (Intel Xeon).", "r²SCAN single point with band energies, 2 runs (68 atoms, 18 k-points): 28 s (bands at 62 k-points) and 42 s (bands at 38 k-points) on 16 vCPUs (Intel Xeon).", "r²SCAN+SOC single point with band energies (68 atoms, 18 k-points, with a search for the band edges over many further k-points): 53 s on 16 vCPUs (Intel Xeon).", "Together these used 80 vCPU-minutes.", "Of these, the runs added for a study of the band edges with spin–orbit coupling (methods run: r²SCAN, r²SCAN+SOC) used 45 vCPU-minutes.", "A calculation may also rest on runs that weren't added for it."]}}